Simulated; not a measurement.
{"formula": "GaSi3C3N", "space_group": "Pm", "property": "lattice thermal conductivity", "of": {"temperature_K": 600}, "method": {"name": "the phonons' Boltzmann equation with three-phonon, four-phonon and isotope scattering, and wave-like tunnelling between branches, on forces from r²SCAN", "program": "The DFT code, phono3py 4.13 and FourPhonon 1.3, with our own scripts for the force constants", "known_error": "In our test of r²SCAN near 300 K on 44 crystals that are bonded in three dimensions, it lay typically 13% above single crystals' measured values and 50% above polycrystals', and one in ten was off by a factor of 2."}, "notes": ["The crystal is taken as perfectly ordered, and any mixing of its elements on one kind of site, as in a solid solution, would usually lower the conductivity, and greatly if their masses differ widely.", "The conductivity is a mean over directions, for the perfect lattice as it is at 0 K, whether or not that survives to this temperature.", "The force constants were fitted to the forces in 178 randomly displaced supercells, with Born charges found by perturbation theory with r²SCAN.", "The strongest bonds set the cubic forces' share, which says little of a loosely held atom.", "The carriers' medians are weighted by the heat that each mode carries, and that of the free path needn't be the product of the other two. These medians follow whichever modes still carry the heat, so more scattering can raise them.", "Branches are counted from the lowest at each wavevector.", "The phonons' mesh has 1,377 wavevectors, and a listed mode's share of the heat is that of all its equivalent wavevectors together. The modes nearest Γ also stand for the longer waves that the mesh misses, so their shares, and those of the lowest frequencies, depend on the mesh.", "The grains' walls are taken to scatter every phonon. The values by axis within one grain have the bulk crystal's tunnelling.", "An element's sites are numbered in the order in which the structure lists them.", "Wavevectors q are in the reciprocal axes of the conventional cell.", "The remaining notes are on the crystal's structure and ground state.", "The gap in r²SCAN is typically 20 to 30% too narrow, by our tests."], "structure": {"cell": {"a": 5.072, "b": 3.092, "c": 5.364, "beta": 90.24}, "sites": [["Ga", "1a", 0, 0, 0], ["Si", "1a", 0.4933, 0, 0.6675], ["Si", "1b", 0.5005, 0.5, 0.1738], ["Si", "1b", 0.9893, 0.5, 0.5014], ["C", "1a", 0.3956, 0, 0.0061], ["C", "1a", 0.8629, 0, 0.652], ["C", "1b", 0.3637, 0.5, 0.5009], ["N", "1b", 0.8582, 0.5, 0.1903]], "relaxed_in": "r²SCAN", "starting_structure": "a calculated one from the Alexandria database"}, "values": {"conductivity_W_per_m_K": 58, "conductivity_by_axis_W_per_m_K": {"a": 51, "b": 72, "c": 52}, "principal_conductivities_W_per_m_K": [50, 53, 72], "isotopically_pure_conductivity_W_per_m_K": 60, "conductivity_in_100_nm_grains_W_per_m_K": 25, "conductivity_by_axis_within_one_100_nm_grain_W_per_m_K": {"a": 19, "b": 37, "c": 20}, "frequency_below_which_heat_is_carried_in_100_nm_grains_cm-1": {"50%": 242, "90%": 427}, "percent_of_heat_by_the_lowest_three_branches_in_100_nm_grains": 46, "lattice_thermal_diffusivity_mm2_per_s": 17, "isochoric_heat_capacity_MJ_per_m3_K": 3.34, "heat_carriers": {"median_free_path_nm": 180, "median_speed_km_per_s": 5.8, "median_lifetime_ps": 29, "percent_of_heat_capacity_that_carries_half_the_heat": 0.63}, "frequency_below_which_heat_is_carried_cm-1": {"50%": 117, "90%": 362}, "percent_of_heat_by_frequency_cm-1": {"0 to 50": 13, "50 to 100": 30, "100 to 150": 18, "150 to 200": 11, "200 to 250": 4, "250 to 300": 6, "300 to 350": 6, "350 to 400": 6, "400 to 450": 2, "over 450": 4}, "percent_of_heat_by_branch": {"1": 28, "2": 26, "3": 19, "4": 5, "5": 4, "6": 3, "7 to 24": 15}, "modes_that_carry_the_most_heat": [{"branch": 2, "at": "q = (1/9, 0, 0)", "equivalent_wavevectors": 2, "frequency_cm-1": 44, "speed_km_per_s": 5.9, "lifetime_ps": 380, "percent_of_heat": 3.3}, {"branch": 3, "at": "q = (0, 0, 1/9)", "equivalent_wavevectors": 2, "frequency_cm-1": 74, "speed_km_per_s": 10, "lifetime_ps": 95, "percent_of_heat": 2.4}, {"branch": 2, "at": "q = (0, 1/17, 1/9)", "equivalent_wavevectors": 4, "frequency_cm-1": 62, "speed_km_per_s": 6.3, "lifetime_ps": 150, "percent_of_heat": 2.3}, {"branch": 1, "at": "q = (1/9, 0, 0)", "equivalent_wavevectors": 2, "frequency_cm-1": 43, "speed_km_per_s": 5.7, "lifetime_ps": 270, "percent_of_heat": 2.2}, {"branch": 3, "at": "q = (0, 1/17, 0)", "equivalent_wavevectors": 2, "frequency_cm-1": 69, "speed_km_per_s": 10, "lifetime_ps": 100, "percent_of_heat": 2.2}, {"branch": 1, "at": "q = (1/9, 1/17, 0)", "equivalent_wavevectors": 4, "frequency_cm-1": 60, "speed_km_per_s": 6.2, "lifetime_ps": 140, "percent_of_heat": 2.1}, {"branch": 1, "at": "q = (0, 1/17, 1/9)", "equivalent_wavevectors": 4, "frequency_cm-1": 57, "speed_km_per_s": 6.0, "lifetime_ps": 150, "percent_of_heat": 2.1}, {"branch": 1, "at": "q = (0, 0, 1/9)", "equivalent_wavevectors": 2, "frequency_cm-1": 42, "speed_km_per_s": 6.0, "lifetime_ps": 240, "percent_of_heat": 2.0}], "heat_capacity_weighted_anharmonic_linewidth_percent_of_frequency": 0.54, "cubic_forces_at_classical_thermal_displacements_percent_of_harmonic": 15, "four_phonon_percent_of_heat_carrying_phonons_scattering": 4, "tunnelling_percent_of_conductivity": 0}, "ground_state": {"method": "r²SCAN", "program": "dft", "energy_above_hull_meV_per_atom": 43, "magnetic_order": "none"}, "notes_on_the_results": {"notes": ["The direction of the lowest principal value lies 33° from a.", "The conductivity would be 4% higher without four-phonon scattering, and 2% lower in the relaxation-time approximation.", "Our own correction for the longest sound waves, which phono3py's mesh samples poorly, gives 15% of the conductivity.", "By the fitted force constants, the lowest optical mode at Γ is 188 cm⁻¹, moving the atoms mostly along b, with 56% of its kinetic energy on Ga, 30% on Si (19% on Si1) and 12% on C; and the lowest mode of the waves that double the cell, at q = (0, 0, 1/2), is 137 cm⁻¹, moving the atoms mostly along b, with 77% of its kinetic energy on Ga and 11% on Si.", "A separate calculation of its harmonic spectrum, by frozen waves, found no imaginary mode at its own wavevectors."]}, "run_times": {"this_property": ["Drawing of randomly displaced supercells: 2 s on 4 vCPUs (AMD EPYC).", "r²SCAN single point, 180 runs: from 6 s (24 atoms, 2×2×2 k-mesh) to 20 s (40 atoms, 12 k-points) on 4 vCPUs (AMD EPYC), summing to 30 min.", "r²SCAN single point, 2 runs (40 atoms, 3×3×3 k-mesh): 8 to 9 s each on 16 vCPUs (AMD EPYC).", "r²SCAN DFPT permittivity and Born charges with their ground state (8 atoms, 108 k-points, further k-points of its own for the field's response): 14 s on 16 vCPUs (AMD EPYC).", "phono3py and FourPhonon, phonon Boltzmann transport with three-phonon scattering and randomly sampled four-phonon processes, after a fit of force constants to given forces (8 atoms, 1,377 three-phonon q-points): 5.8 min on 16 vCPUs (AMD EPYC).", "Together these used 3.7 vCPU-hours."]}}